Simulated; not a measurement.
{"formula": "Cs2Rb3CuSb2", "space_group": "R-3m", "property": "Mössbauer parameters", "of": {"nucleus": "121Sb"}, "method": {"name": "r²SCAN+rVV10", "program": "dft", "known_error": "In our tests its isomer shifts missed 16 measured ones by 0.5 mm/s on average, and its quadrupole couplings missed 83 measured ones of various elements, three of them Sb's, by 10% in the median."}, "notes": ["The parameters are for atoms at rest. Velocities are for the γ ray of 37.13 keV. The coupling is eQVzz, for the ground level's tabulated quadrupole moment Q of −543 mb (Stone, IAEA, INDC(NDS)-0833, 2021).", "The isomer shift is against InSb, from the density at the nucleus by a straight line that is fitted to the measured shifts of 16 sites. In our tests that line put InSb itself at +0.47 mm/s, and not at zero. How well it ranks similar crystals hasn't been tested.", "Spin–orbit coupling is left out, which can move the gradients at and beside Sb. In our tests it moved some heavy elements' by next to nothing, and Bi's in Bi₂Se₃ by over half.", "The remaining notes are on the crystal's structure and ground state.", "The gap in r²SCAN+rVV10 is typically 20 to 30% too narrow, by our tests."], "values": {"sites": {"Sb": {"isomer_shift_mm_per_s": 1.14, "quadrupole_coupling_mm_per_s": -0.7, "Vzz_1e21_V_per_m2": 1.59, "asymmetry": 0, "Vzz_axis": "along c (towards a neighbouring Cu)"}}}, "structure": {"cell": {"a": 6.247, "c": 28.547}, "sites": [["Cs", "6c", 0, 0, 0.1423], ["Rb", "3a", 0, 0, 0], ["Rb", "6c", 0, 0, 0.2845], ["Cu", "3b", 0, 0, 0.5], ["Sb", "6c", 0, 0, 0.4127]], "relaxed_in": "r²SCAN+rVV10", "starting_structure": "a calculated one from the Open Quantum Materials Database"}, "ground_state": {"method": "r²SCAN+rVV10", "program": "dft", "energy_above_hull_meV_per_atom": 11, "magnetic_order": "none"}, "notes_on_the_results": {"notes": ["By Löwdin's projections, Sb's valence shell holds 1.70 s and 4.43 p electrons, of which the p orbital along the axis of Vzz holds 1.42 electrons, and the two across it 1.50 each on average. These counts move charge from anions to cations, so they compare only between sites with like neighbours, and to about 0.03 electron. In our tests an imbalance of under 0.2 electron followed the gradient poorly. In a few test crystals an s electron was worth about −19 mm/s of shift, and a p electron +1."]}, "run_times": {"this_property": ["r²SCAN+rVV10 single point with electric field gradients (8 atoms, 196 k-points): 23 s on 4 vCPUs (Intel Xeon).", "r²SCAN+rVV10 single point (8 atoms, 196 k-points): 29 s on 4 vCPUs (Intel Xeon).", "Together these used 3.5 vCPU-minutes."]}}